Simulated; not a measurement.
{"formula": "SnS0.1Se0.9", "space_group": "Pnma", "property": "random alloy", "of": {"alloy": "SnS1-xSex", "x": 0.9}, "method": {"name": "r²SCAN+rVV10 on a special quasirandom cell of 80 atoms, at 0 K and without the entropy of mixing; the gap is HSE06's without spin–orbit coupling, self-consistent on one k-point, plus what a dense mesh adds in the end members, and with degenerate band edges averaged", "program": "The DFT code, and icet 4.0 for the arrangement", "known_error": "In our tests on 150 semiconductors to which it gave 1 to 4 eV, HSE06 missed the measured gap by 0.3 eV on average, and was up to about 1 eV too narrow in ionic ones."}, "notes": ["A point with no name holds a band edge of an end member, and in the alloy may lie on a valley's slope.", "The gap with spin–orbit coupling is HSE06's, less the 0.02 eV that the coupling takes from the end members' gaps in r²SCAN+rVV10, in proportion.", "The cell holds only 4 S atoms, so it is a rough stand-in for a random alloy, above all for the bowing.", "The distances are means over each shared site's 3 nearest atoms.", "The formation energy is relative to grey Sn, trigonal Se and orthorhombic S₈.", "Coordinates of k are in the reciprocal axes of the conventional cell."], "values": {"band_gap_eV": 1.07, "band_gap_with_spin_orbit_eV": 1.05, "gap_type": "indirect", "valence_top_at": "near k = (0, 0, 0.46)", "conduction_bottom_at": "near k = (0, 0.32, 0)", "least_direct_gap_eV": 1.32, "gaps_to_the_conduction_edge_at_other_points_eV": {"Γ": 1.29, "near k = (0, 0.49, 0.12)": 1.36, "near k = (0, 0, 0.16)": 1.42}, "bowing_at_this_x_eV": -0.12, "end_members_gaps_in_this_structure_eV": {"SnS": 1.18, "SnSe": 1.04}, "mixing_energy_meV_per_atom": 1.4, "interaction_parameter_eV_per_shared_site": 0.032, "formation_energy_eV_per_atom": -0.482, "density_g_per_cm3": 5.94, "volume_Å3_per_atom": 26.98, "volume_above_vegards_law_percent": 0.3, "mean_nearest_neighbour_distances_Å": {"Sn–S": 2.65, "Sn–Se": 2.77}}, "measured": ["Measured on undoped SnS0.1Se0.9 (alloy, orthorhombic layered, Pnma): band gap 0.86 eV (diffuse reflectance UV-Vis spectroscopy)."], "structure": {"cell": {"a": 11.507, "b": 4.107, "c": 4.568}, "sites": [["Sn", "4c", 0.1182, 0.25, 0.1171], [{"S": 0.1, "Se": 0.9}, "4c", 0.3531, 0.25, 0.0137]], "relaxed_in": "r²SCAN+rVV10", "starting_structure": "one between the relaxed SnS and SnSe, both begun in the structure of SnS, which is a measured one from the Crystallography Open Database"}, "ground_state": {"method": "r²SCAN+rVV10", "program": "dft", "energy_above_hull_meV_per_atom": 1}, "notes_on_the_results": {"notes": ["The structure is the supercell's average, in SnS's symmetry, and the atoms lie up to 0.11 Å from its sites. A learned potential took the relaxation's first steps, and DFT finished it."]}, "run_times": {"this_property": ["r²SCAN+rVV10 single point, 3 runs (8 atoms): from 5 s (32 k-points) to 8 s (80 k-points) on 4 vCPUs, summing to 19 s.", "r²SCAN+rVV10 relaxation, 2 runs (8 atoms, 9 steps): 12 s (50 k-points) and 20 s (210 k-points) on 4 vCPUs.", "r²SCAN+rVV10 single point with band energies, 4 runs (8 atoms, 50 k-points): from 5 s (bands at 25 k-points) to 9 s (bands at 91 k-points) on 4 vCPUs (AMD EPYC), summing to 25 s.", "r²SCAN+rVV10+SOC single point with band energies (8 atoms, 32 k-points, bands at 15 k-points): 31 s on 4 vCPUs (AMD EPYC 7R43).", "The learned potential PET-MAD, first guess at the structure, which DFT may not use (8 atoms): 11 s on 4 vCPUs (AMD EPYC).", "r²SCAN+rVV10 single point, 2 runs (8 atoms): 7 s (80 k-points) and 8 s (40 k-points, spin-polarised) on 4 vCPUs (AMD EPYC).", "r²SCAN+rVV10 relaxation (8 atoms, 40 k-points, 11 steps): 15 s on 4 vCPUs (AMD EPYC).", "r²SCAN+rVV10 relaxation, 2 runs: 11 s (8 atoms, 192 k-points, 9 steps) and 2.5 min (80 atoms, 2×2×2 k-mesh, 6 steps) on 16 vCPUs (AMD EPYC).", "r²SCAN+rVV10 single point with band energies, 2 runs: 6 s (8 atoms, 48 k-points, bands at 84 k-points) and 62 s (80 atoms, 1 k-point, bands at 8 k-points) on 16 vCPUs (Intel Xeon).", "r²SCAN+rVV10 single point with band energies, 5 runs (8 atoms): from 3 s (10 k-points, bands at 8 k-points) to 6 s (48 k-points, bands at 37 k-points) on 4 vCPUs (AMD EPYC), summing to 23 s.", "The learned potential PET-MAD, relaxations of the shaken end members, with the choice of their supercell (80 atoms): 36 s on 4 vCPUs (AMD EPYC).", "HSE06 single point with band energies, 4 runs (8 atoms, bands at 8 k-points): from 13 s to 21 s (both of those: 72 k-points) on 16 vCPUs, summing to 61 s.", "icet and the learned potential PET-MAD, search for a special quasirandom structure, and its relaxation to start DFT from (80 atoms): 35 s on 4 vCPUs (AMD EPYC).", "r²SCAN+rVV10+SOC single point with band energies, 2 runs (8 atoms, 10 k-points, bands at 8 k-points): 6 to 9 s each on 4 vCPUs (AMD EPYC).", "HSE06 single point with unfolded bands (80 atoms, 1 k-point, bands at 7 k-points): 54 min on 32 vCPUs (Intel Xeon).", "Together these used 30 vCPU-hours.", "Of these, the runs added for a random alloy's supercell (methods run: r²SCAN+rVV10, a learned potential, HSE06, r²SCAN+rVV10+SOC) used 30 vCPU-hours.", "A calculation may also rest on runs that weren't added for it.", "Its runs, timed or not, include those on its pure end members."]}}